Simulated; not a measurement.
{"formula": "In4As3P", "space_group": "Pmm2", "property": "dielectric response", "method": {"name": "r²SCAN perturbation theory for the field, and r²SCAN+rVV10 finite displacements for the vibrations, at 0 K", "program": "dft", "known_error": "In our tests against measurements, in r²SCAN, electronic permittivities of main-group and closed-shell compounds were typically 4% too high (65 crystals), and static ones under 20 were 4% off (85, mostly measured at room temperature)."}, "notes": ["In our tests on crystals that have gaps under 1.5 eV and no Pb or Bi, the electronic permittivity was up to 40% off.", "The indices and the reflectance, at normal incidence, hold well below the gap and above the vibrations, and the polarisability is by Clausius and Mossotti's relation. A single permittivity is a mean over directions, and the single index and the reflectance follow from the mean electronic permittivity. The principal indices are listed lowest first, and the birefringence is their spread.", "Tensors have x along a and y in the plane of a and b, and a Born tensor is that of the atom at its site's listed position, with a row for each direction of the field. An element's sites are numbered in the structure's order.", "The listed frequencies are harmonic, at Γ and transverse, with each degenerate set given once. Stability away from Γ wasn't calculated.", "The static permittivity is for a cell that keeps its shape, so it leaves out any part from a piezoelectric strain."], "caution": "The crystal's structure or ground state is in some doubt; see the notes after the results.", "structure": {"cell": {"a": 4.264, "b": 8.531, "c": 6.032}, "sites": [["In", "1a", 0, 0, 0], ["In", "1b", 0, 0.5, 0.0153], ["In", "2h", 0.5, 0.2559, 0.4997], ["As", "1c", 0.5, 0, 0.2544], ["As", "2g", 0, 0.2536, 0.7538], ["P", "1d", 0.5, 0.5, 0.2533]], "relaxed_in": "r²SCAN+rVV10", "starting_structure": "a calculated one from the Materials Project"}, "values": {"static_permittivity": 15.0, "electronic_permittivity": 12.1, "ionic_permittivity": 2.88, "refractive_index": 3.48, "principal_refractive_indices": [3.468, 3.475, 3.487], "birefringence": 0.019, "reflectance_below_the_gap": 0.306, "electronic_polarisability_Å3_per_formula_unit": 41.2, "static_permittivity_tensor": [[15.0, 0, 0], [0, 15.0, 0], [0, 0, 14.9]], "electronic_permittivity_tensor": [[12.2, 0, 0], [0, 12.1, 0], [0, 0, 12.0]], "born_charges_e": [{"site": "In1", "mean": 2.53, "tensor": [[2.57, 0, 0], [0, 2.48, 0], [0, 0, 2.54]]}, {"site": "In2", "mean": 2.64, "tensor": [[2.57, 0, 0], [0, 2.72, 0], [0, 0, 2.62]]}, {"site": "In3", "mean": 2.58, "tensor": [[2.6, 0, 0], [0, 2.57, 0], [0, 0.08, 2.58]]}, {"site": "As1", "mean": -2.48, "tensor": [[-2.53, 0, 0], [0, -2.48, 0], [0, 0, -2.42]]}, {"site": "As2", "mean": -2.5, "tensor": [[-2.47, 0, 0], [0, -2.47, -0.02], [0, -0.05, -2.55]]}, {"site": "P", "mean": -2.87, "tensor": [[-2.86, 0, 0], [0, -2.93, 0], [0, 0, -2.81]]}], "infrared_active_frequencies_cm-1": [50, 54, 59, 75, 76, 128, 130, 172, 202, 208, 212, 215, 217, 217, 224, 224, 300, 308, 312], "permittivity_that_each_adds": [0.0, 0.0, 0.0, 0.0, 0.01, 0.0, 0.0, 0.0, 0.01, 0.07, 0.54, 0.4, 0.58, 0.3, 0.08, 0.18, 0.26, 0.23, 0.23], "other_optical_frequencies_cm-1": [51, 215], "highest_polar_longitudinal_frequency_cm-1": 323}, "ground_state": {"method": "r²SCAN+rVV10", "program": "dft", "energy_above_hull_meV_per_atom": 2, "magnetic_order": "none"}, "notes_on_the_results": {"notes": ["Of the 2.88 that the ions add to the mean permittivity, 0.58 comes from the vibration at 217 cm⁻¹ (kinetic energy 64% As and 36% In), 0.54 from that at 212 cm⁻¹ (72% As and 27% In) and 0.40 from that at 215 cm⁻¹ (64% As and 36% In). The polar vibrations' mean frequency, weighted by what each adds and taken over inverse squares, is 231 cm⁻¹. That leaves out those under 212 cm⁻¹, which together add only 0.09.", "The lowest optical vibration's kinetic energy is 68% In and 31% As, and the highest one's 86% P and 12% In.", "The remaining notes are on the crystal's structure and ground state.", "In r²SCAN+rVV10, a gap as narrow as this crystal's is often half the real one, or less."]}, "run_times": {"this_property": ["r²SCAN+rVV10 finite-difference Γ-point phonons with their ground state (8 atoms, 180 k-points): 2.3 min on 16 vCPUs (AMD EPYC).", "r²SCAN DFPT permittivity and Born charges with their ground state (8 atoms, 180 k-points, 2,520-point k-mesh for the field's response in a reduced basis): 3.6 min on 16 vCPUs (AMD EPYC).", "Together these used 94 vCPU-minutes."]}}